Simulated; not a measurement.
{"material": "amorphous Si₀.₇Zr₀.₃O₁.₄₅N₀.₃₆ on InP", "family": "amorphous insulators on silicon, germanium and other cubic channels", "design": {"channel": "InP", "host": "Si", "guest": "Zr", "share": 0.3, "nitrogen": 0.2}, "what": "band alignment of amorphous Si₀.₇Zr₀.₃O₁.₄₅N₀.₃₆ and InP(001), as the mean of 10 stacks", "method": "A stack is periodic, with two abrupt interfaces on InP(001), and has no native oxide, interlayer, hydrogen or fixed charge. Both of the channel's faces end in In. The insulator has just enough extra anions to take the electrons of the faces' cut bonds. The insulator was melted and quenched between the faces by the learned potential PET-MAD, with every mass set to 25 u, under restraints that keep the channel whole, its back bonds free of anions, the anions apart and the film unpolarised. Then r²SCAN relaxed it for up to about eight steps at one k-point, with the channel's inner planes held, and lined up the two sides by the potentials at their atoms. The insulator's edges are medians over 6 cells of the glass alone, which PET-MAD quenched and r²SCAN relaxed. They are from PBE0 with 1/ε∞ of exact exchange, in one snapshot of PET-MAD's zero-point and 300 K vibrations. The channel's edges are HSE06's at r²SCAN's lattice, with the valence edge raised as spin–orbit coupling raises r²SCAN's. The code is our DFT code, but for the channel's lattice and spin–orbit shift and the glass's ε∞, which are VASP's. The optical permittivity is from r²SCAN in VASP.", "check_against_measurements": {"summary": "This method failed its check, against internal photoemission from one group on 12 channels and photoemission from seven groups on silicon. Between channels, a change in the insulator's conduction edge over the channel's valence edge was 0.68 eV off (root mean square), where 0.5 was allowed and predicting no change gives 0.70. A change of insulator was 0.69 eV off for electrons, against 0.64, and 0.87 for holes, against 0.92. Without silica, both were about twice as far off as predicting no change. Against internal photoemission, the conduction edges of insulators other than silica lay 0.5 eV too low on silicon, on average, and 0.5 eV too high on germanium. Barriers for holes were 0.7 eV too high on average, and Al₂O₃'s and HfO₂'s on silicon 0.9 to 2.3 eV too high. Nine of the alloy channels weren't compared, SiGe among them. The channel's gap, which the barrier for electrons subtracts, is unchecked, as are the density, the permittivity and the bonds.", "properties": {}}, "caveats": ["The potential feels no long-range field, and it sets where the ions near the interface end up, and so the interface's dipole. Melting eight pairs again in r²SCAN moved their mean barriers by up to 0.7 eV, and the standard errors leave that out.", "A stack has a gap if r²SCAN gives it over 0.3 eV at its one k-point. The others are averaged in, and the mean is unsound if they are the majority.", "By our own rule, a cell is partly crystallised if its cations' strongest Bragg peak is over half a perfect crystal's. Glassy ones have 0.15 to 0.4 of it, and some lie between.", "The hybrid's gaps of these glasses can miss those of real films by about 2 eV either way. Silica's is 9.9 eV against a measured 8.9 (Afanas'ev and Stesmans, 2000)."], "percent_of_stacks_with_a_gap": 70.0, "channel_gap_ev": 1.329, "values": {"electron_barrier_ev": 3.283, "hole_barrier_ev": 1.877, "insulator_gap_ev": 6.489, "density_g_cm3": 3.084, "optical_permittivity": 2.975}, "standard_errors_of_sampling": {"electron_barrier_ev": 0.168, "hole_barrier_ev": 0.177, "insulator_gap_ev": 0.19, "density_g_cm3": 0.045, "optical_permittivity": 0.052}, "standard_deviation_between_stacks_ev": 0.414, "with_the_glass_edges_from": {"r2scan": {"electron_barrier_ev": 2.546, "hole_barrier_ev": 0.352}, "hse06": {"electron_barrier_ev": 2.745, "hole_barrier_ev": 0.995}, "dielectric_dependent_pbe0_at_rest": {"electron_barrier_ev": 3.395, "hole_barrier_ev": 1.914}}, "partly_crystallised_but_counted_with_the_rest": {"stacks": "0 of 10", "cells_of_the_glass": "0 of 6"}, "definitions": "The barrier for holes is the channel's valence edge less the insulator's, and that for electrons is the insulator's conduction edge less the channel's. By our own rule, the glass's valence edge passes over one filled level for every 20 anions, which in oxides usually puts it 0.2 to 0.7 eV under the highest, and with nitrogen can put it further. Its conduction edge passes over up to as many empty levels that are spread over fewer than ten atoms.", "run_times": ["r²SCAN and HSE06 on the channel's crystal in our DFT code (8 atoms): 28 s on 16 vCPUs (AMD EPYC).", "melt, quench and vibrations of the glass with PET-MAD, 6 runs (113 atoms): 938 to 1,040 s each on 4 vCPUs (Intel Xeon).", "r²SCAN relaxation of the glass in our DFT code, 6 runs (113 atoms): 189 to 367 s each on 16 vCPUs (AMD EPYC).", "levels of the glass in our DFT code, once with HSE06 and twice with dielectric-dependent PBE0, 6 runs (113 atoms): 261 to 456 s each on 16 vCPUs (AMD EPYC, Intel Xeon).", "melt and quench of the insulator on the channel with PET-MAD, 10 runs (257 atoms): 576 to 1,178 s each on 16 vCPUs (AMD EPYC, Intel Xeon).", "r²SCAN relaxation of the stack in our DFT code, 10 runs (257 atoms): 259 to 619 s each on 16 vCPUs (AMD EPYC, Intel Xeon)."]}